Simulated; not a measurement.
{"formula": "CuAl2(P2O7)2", "space_group": "P2_1/c", "property": "orbital make-up of the electronic states", "method": {"name": "r²SCAN+U (U = 3 eV on Cu), with Löwdin's projections of the states", "program": "our DFT code", "known_error": "In our tests on eleven compounds of Cr to Ni, VASP's U, which acts on other orbitals than our DFT code's, gave the d states 1 to 9 points more of the valence edge, in one made the lowest empty state another band's, and moved the d states' centre up by up to 0.4 eV and the anion's p down by up to 0.6 in the five where those were compared, while another choice of orbitals often changes a share by 10 to 60% of itself."}, "notes": ["Our DFT code projects the states on free atoms' orbitals, made orthogonal by Löwdin's method, and our own script averages over energy, so counts and shares are approximate.", "A shell's centre is the mean energy of the middle 80% of its filled states, over all its element's atoms, and its marks are the means around their 10% and 90% points. Its count includes its share of the bonds, so a formally empty shell has one too.", "What a shell has below the lowest energy that is counted, as in the 2s bands of N, O and F, is left out, so its count can be short.", "Energies are from the valence-band top, and states are counted down to −12 eV. A shell may have gaps between its marks, so its centre is a mean and needn't be a level. Weight in a distant band can pull a mark far out, and the centre too.", "The U lowers the filled states of the shell that it acts on and raises the empty ones, so these figures depend on its size.", "The shares of the highest filled and the lowest empty state are means over any states that are degenerate with them. Those within 0.3 eV can differ, since a flatter band nearby can outweigh that state.", "The rest of the states lies in shells that aren't named, such as most elements' outer s, or in no orbital, as between the atoms. Most metals' empty p shells aren't projected on, so their neighbours' counts and shares take in part of that weight.", "The remaining notes are on the crystal's structure and ground state.", "In our tests on ten oxides and oxychlorides of divalent Cu, the gap in r²SCAN with a U missed measured ones by 0.4 eV on average, and was from 1.0 too narrow to 0.4 too wide.", "r²SCAN+U can choose the wrong magnetic order, or give one to a crystal that really has none."], "caution": "The crystal's structure or ground state is in some doubt; see the notes after the results.", "values": {"filled_shells": {"Cu 3d": {"electrons_per_atom": 9.2, "centre_eV": -3.37, "lower_mark_eV": -5.7, "upper_mark_eV": -1.7}, "Al 3p": {"electrons_per_atom": 0.7, "centre_eV": -5.63, "lower_mark_eV": -8.3, "upper_mark_eV": -2.7}, "P 3p": {"electrons_per_atom": 1.1, "centre_eV": -5.65, "lower_mark_eV": -8.8, "upper_mark_eV": -2.3}, "O 2p": {"electrons_per_atom": 5.1, "centre_eV": -3.19, "lower_mark_eV": -7.4, "upper_mark_eV": -0.6}}, "shares_within_0.3_eV_of_the_valence_band_top_percent": {"O 2p": 92, "Cu 3d": 6, "the rest": 2}, "shares_within_0.3_eV_of_the_conduction_band_bottom_percent": {"Cu 3d": 67, "O 2p": 26, "P 3p": 1, "the rest": 5}, "shares_of_the_highest_filled_state_percent": {"O 2p": 90, "Cu 3d": 8, "the rest": 2}, "shares_of_the_lowest_empty_state_percent": {"Cu 3d": 67, "O 2p": 26, "P 3p": 1, "the rest": 6}}, "structure": {"cell": {"a": 6.464, "b": 5.048, "c": 16.336, "beta": 110.77}, "sites": [["Cu", "2a", 0, 0, 0], ["Al", "4e", 0.2105, 0.2458, 0.8824], ["P", "4e", 0.1145, 0.2477, 0.671], ["P", "4e", 0.4585, 0.2255, 0.5943], ["O", "4e", 0.0213, 0.5255, 0.8828], ["O", "4e", 0.0361, 0.5154, 0.622], ["O", "4e", 0.1288, 0.2319, 0.2635], ["O", "4e", 0.2585, 0.2094, 0.0097], ["O", "4e", 0.3615, 0.2228, 0.6719], ["O", "4e", 0.3691, 0.5634, 0.385], ["O", "4e", 0.4601, 0.0506, 0.4099]], "relaxed_in": "r²SCAN+U (U = 3 eV on Cu)", "starting_structure": "a guess, made by putting other elements into another crystal's structure, and relaxing or resizing it with learned potentials"}, "ground_state": {"method": "r²SCAN+U", "program": "our DFT code", "energy_above_hull_meV_per_atom": 0, "magnetic_order": "antiferromagnetic", "kind_of_order_is_decided_in_this_method": false}, "notes_on_the_results": {"notes": ["The remaining notes are on the crystal's structure and ground state.", "The magnetic order is undecided, since the lowest states are too close to rank with confidence.", "The gap depends on the order: in r²SCAN+U and on the same k-points, another state, with a net moment of 1.0 μB per formula unit, has a gap that is 0.11 eV narrower.", "The electrons with a U may settle in several states, and this is the lowest that a search found in this cell."]}, "run_times": {"this_property": ["Our DFT code, r²SCAN+U single point with density of states (42 atoms, 60 k-points, 396-point k-mesh for the density of states, spin-polarised): 3.1 min on 16 vCPUs (AMD EPYC)."]}}